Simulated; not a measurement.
{"formula": "ScHfAl", "space_group": "I4mm", "property": "Bader charges", "method": {"name": "r²SCAN, with Bader's analysis of the density", "program": "our DFT code", "known_error": "In our tests on over 100 crystals, our DFT code's and VASP's mean charges of an element differed by 0.01 e in the median, and by about 0.3 e at most, in perchlorates, where our DFT code's match a calculation with all the electrons."}, "notes": ["A Bader charge is not an oxidation state: in a salt it's usually smaller, and in an alloy it also counts how the atoms share the space.", "Our own script averages the atoms' charges, and gives any maximum of the density on a bond between two like atoms of a non-metal or metalloid to those atoms.", "Electrons between the atoms, as in an electride, count as an atom's unless the density has a maximum there.", "The values leave out spin–orbit coupling."], "structure": {"cell": {"a": 3.153, "c": 12.345}, "sites": [["Sc", "2a", 0, 0, 0], ["Hf", "2a", 0, 0, 0.3198], ["Al", "2a", 0, 0, 0.6634]], "relaxed_in": "r²SCAN", "starting_structure": "a calculated one from the Alexandria database"}, "values": {"mean_charges_e": {"Sc": 1.23, "Hf": -0.13, "Al": -1.1}, "mean_basin_volumes_Å3": {"Sc": 13.1, "Hf": 24.0, "Al": 24.3}}, "ground_state": {"method": "r²SCAN", "program": "our DFT code", "energy_above_hull_meV_per_atom": 73, "magnetic_order": "none"}, "run_times": {"this_property": ["Our DFT code, r²SCAN single point with Bader charges (3 atoms, 3,456 k-points): 22 s on 4 vCPUs (AMD EPYC)."]}}